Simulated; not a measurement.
{"formula": "HgInSeI", "space_group": "P3m1", "property": "spin–orbit splittings at the band edges", "method": {"name": "r²SCAN with spin–orbit coupling", "program": "dft", "known_error": "In our tests on 11 semiconductors with no atom heavier than tellurium, r²SCAN's split-off energies were typically 5% under the measured ones (in Carrier and Wei, arXiv:cond-mat/0403409), while its gaps are usually too narrow, and its spin splittings have had only one test against measurement (Sakano et al., arXiv:1205.3005)."}, "notes": ["The bands, and so the gap, were made self-consistent with spin–orbit coupling, with no atom moved.", "The remaining notes are on the crystal's structure and ground state.", "Without spin–orbit coupling, a narrow gap in r²SCAN+rVV10 of a compound of Sb, Te, Hg or Tl can be too wide as well as too narrow.", "With spin–orbit coupling a gap in r²SCAN+rVV10 is usually too narrow, so it needn't be nearer the real one than the gap without."], "structure": {"cell": {"a": 4.106, "c": 8.925}, "sites": [["Hg", "1a", 0, 0, 0], ["In", "1a", 0, 0, 0.2976], ["Se", "1b", "1/3", "2/3", 0.4328], ["I", "1c", "2/3", "1/3", 0.7971]], "relaxed_in": "r²SCAN+rVV10", "starting_structure": "a calculated one from the Alexandria database"}, "values": {"r²SCAN_gap_without_the_coupling_eV": 1.01, "r²SCAN_gap_with_the_coupling_eV": 0.89, "valence_top_at": "A", "conduction_bottom_at": "A", "valence_spin_splitting_meV": 0, "valence_spin_splitting_coefficient_α_eV_Å": 0.07, "conduction_spin_splitting_meV": 0, "conduction_spin_splitting_coefficient_α_eV_Å": 0.11}, "ground_state": {"method": "r²SCAN+rVV10", "program": "dft", "energy_above_hull_meV_per_atom": 20, "magnetic_order": "none"}, "notes_on_the_results": {"notes": ["Without the coupling, the valence edge at A has three levels within 470 meV. With it, the second pair of levels there lies 277 meV lower than the first, and the third 1.14 eV lower. The closest fit to one threefold level has a split-off energy of 944 meV. That doesn't count as a value, since levels so far apart may be unrelated, and fit by chance.", "Without the coupling, the conduction edge isn't a threefold level that lies clear of the other bands, so it gets no split-off energy.", "Spins at the valence edge: the band's two branches lie within 1 meV of each other. Near A they part by 2αk, with a linear coefficient α of 0.07 eV Å across [0 0 1] and next to nothing along it. The spins circle round the point at right angles to k, in Rashba's pattern. Their component along any one axis makes up at most 50% of their squared length, with each direction of k weighted by its splitting squared. Rashba's pattern makes up 100% of the spins' squared length, with the same weights.", "Spins at the conduction edge: the band's two branches lie within 1 meV of each other. Near A they part by 2αk, with a linear coefficient α of 0.11 eV Å across [0 0 1] and next to nothing along it. The spins circle round the point at right angles to k, in Rashba's pattern. Their component along any one axis makes up at most 50% of their squared length, with each direction of k weighted by its splitting squared. Rashba's pattern makes up 100% of the spins' squared length, with the same weights."]}, "run_times": {"this_property": ["r²SCAN single point, 2 runs (4 atoms): 4 s (72 k-points) and 7 s (405 k-points) on 4 vCPUs (AMD EPYC).", "r²SCAN single point with band energies, 3 runs (4 atoms, 72 k-points): from 4 s (bands at 29 k-points) to 8 s (bands at 82 k-points) on 4 vCPUs, summing to 16 s.", "r²SCAN+SOC single point with band energies (4 atoms, 72 k-points, with a search for the band edges over many further k-points): 24 s on 16 vCPUs (AMD EPYC).", "Together these used 8.2 vCPU-minutes."]}}